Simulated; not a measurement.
{"formula": "Sr3LaZn4", "space_group": "P4/mmm", "property": "a calculation that gave no result", "of": {"calculation": "the spins' linear response", "settings": {"transition": "Curie", "functional": "r2SCAN"}}, "method": {"name": "the spins' linear response, for the crystal as relaxed in r²SCAN", "program": "dft"}, "caution": "The crystal's structure or ground state is in some doubt; see the notes after the results.", "structure": {"cell": {"a": 3.848, "c": 15.394}, "sites": [["Sr", "1a", 0, 0, 0], ["Sr", "2g", 0, 0, 0.2534], ["La", "1b", 0, 0, 0.5], ["Zn", "2h", 0.5, 0.5, 0.1249], ["Zn", "2h", 0.5, 0.5, 0.3868]], "relaxed_in": "r²SCAN", "starting_structure": "a calculated one from the Alexandria database"}, "ground_state": {"method": "r²SCAN", "program": "dft", "energy_above_hull_meV_per_atom": 42, "magnetic_order": "ferromagnetic", "kind_of_order_is_decided_in_this_method": false}, "notes_on_the_results": {"notes": ["The calculation in r²SCAN gave no ordering temperature. In this calculation the moments die, so there is nothing to couple.", "The remaining notes are on the crystal's structure and ground state.", "The magnetic order is undecided, since a rougher run with opposed spins, which are slight within the atomic spheres, ended near or below parallel spins and wasn't followed up. DFT often gives a metal weak moments that the real one lacks, so this one's may not be real."]}, "run_times": {"this_calculation": ["r²SCAN single point (8 atoms, 64 k-points, spin-polarised, light settings): 14 s on 4 vCPUs (AMD EPYC)."]}}